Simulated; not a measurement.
{"formula": "La2IrAu3Ga4", "space_group": "P-4m2", "property": "relaxed structure and formation energy", "method": {"name": "r²SCAN", "program": "our DFT code", "known_error": "On alloys and other crystals with few anions or none in our tests, it missed measured formation enthalpies by 0.05 eV per atom and volumes by 1.5% on average. Its competing phases and elements may have used any of our builds. Put on one zero, their energies agreed within 0.13 meV per atom in nine of ten, but about one magnetic run in fifty ended in another state."}, "notes": ["A learned potential took the relaxation's first steps, and DFT finished it. No distortion of lower symmetry was looked for, except any that an order of spins or orbitals brings, so the crystal may be unstable against one.", "The values with spin–orbit coupling rest on a further run, with no atom moved. All the others leave it out. In our tests on six compounds, our DFT code and VASP differed by 0.01 eV per atom on average in the coupling's effect on the formation energy.", "The hull is built from a list of measured and predicted phases of these elements, in the same method. Most of those were relaxed by a learned potential and then loosely by DFT, which in a few left the potential's cell as it was.", "In our tests the cohesive energies of 22 transition metals missed by 0.4 eV per atom on average, and a compound carries its elements' errors in proportion.", "The states at the Fermi level are averaged over about 0.1 eV.", "A label such as Au1 counts that element's sites, in the structure's order.", "The formation energy is relative to double hcp La, fcc Ir, fcc Au and α-Ga.", "Our list of phases has no other structure of this formula, so none was compared."], "structure": {"cell": {"a": 4.381, "c": 10.561}, "sites": [["La", "2g", 0, 0.5, 0.249], ["Ir", "1a", 0, 0, 0], ["Au", "1b", 0.5, 0.5, 0], ["Au", "2g", 0, 0.5, 0.6347], ["Ga", "1c", 0.5, 0.5, 0.5], ["Ga", "1d", 0, 0, 0.5], ["Ga", "2g", 0, 0.5, 0.8762]], "relaxed_in": "r²SCAN", "before_relaxation": {"source": "a calculated one from the Alexandria database", "space_group": "P-4m2", "cell": {"a": 4.41, "c": 10.69}, "sites": [["La", "2g", 0, 0.5, 0.2456], ["Ir", "1a", 0, 0, 0], ["Au", "1b", 0.5, 0.5, 0], ["Au", "2g", 0, 0.5, 0.6368], ["Ga", "1c", 0.5, 0.5, 0.5], ["Ga", "1d", 0, 0, 0.5], ["Ga", "2g", 0, 0.5, 0.8761]]}}, "values": {"formation_energy_eV_per_atom": -0.739, "energy_above_hull_meV_per_atom": 38, "cohesive_energy_eV_per_atom": 4.4, "band_gap_eV": 0.0, "states_at_fermi_level_per_eV_per_atom": 0.48, "unenhanced_sommerfeld_coefficient_mJ_per_K2_per_mol_of_atoms": 1.14, "density_g_per_cm3": 10.98, "volume_Å3_per_atom": 20.27, "magnetic_order": "none", "formation_energy_with_spin_orbit_eV_per_atom": -0.76, "band_gap_with_spin_orbit_eV": 0.0, "states_at_fermi_level_with_spin_orbit_per_eV_per_atom": 0.49, "dimensions_of_bonding": 3, "is_polar": false, "nearest_neighbours_Å": {"Au–Ga": 2.55, "Ir–Ga": 2.55, "La–Au": 3.33}, "neighbours": {"La": "6 Au (4 at 3.33 and 2 at 3.42 Å), 8 Ga (4 at 3.37 and 4 at 3.44 Å) and 2 Ir at 3.42 Å", "Ir": "4 Ga at 2.55 Å, 4 Au at 3.10 Å and 4 La at 3.42 Å [distorted cuboctahedron]", "Au1": "4 Ga at 2.55 Å, 4 Ir at 3.10 Å and 4 La at 3.42 Å [distorted cuboctahedron]", "Au2": "5 Ga (1 at 2.55 and 4 at 2.61 Å) and 4 La at 3.33 Å", "Ga1 and Ga2": "4 Au at 2.61 Å, 4 Ga at 3.10 Å and 4 La at 3.44 Å [distorted cuboctahedron]", "Ga3": "3 Au at 2.55 Å, 2 Ir at 2.55 Å and 4 La at 3.37 Å"}, "lowest_mixture_of_other_formulas": [{"formula": "LaAu2Ga2", "space_group": "P4/nmm", "share_of_atoms": 0.583, "formation_energy_eV_per_atom": -0.76, "structure_is_from": "Alexandria"}, {"formula": "La2Ir3Ga5", "space_group": "Ibam", "share_of_atoms": 0.306, "formation_energy_eV_per_atom": -0.831, "structure_is_from": "Alexandria"}, {"formula": "LaAu3", "space_group": "P2_1/m", "share_of_atoms": 0.089, "formation_energy_eV_per_atom": -0.774, "structure_is_from": "our own calculations"}, {"formula": "Ir3Ga5", "space_group": "P-4n2", "share_of_atoms": 0.022, "formation_energy_eV_per_atom": -0.517, "structure_is_from": "the Materials Project"}], "energy_above_that_mixture_meV_per_atom": 38}, "notes_on_the_results": {"notes": ["No lower state came from starting with parallel or opposed spins. The first, coarse run had moments, which died in the relaxation."]}, "run_times": {"relaxation_and_ground_state": ["The learned potential PET-MAD, first guess at the structure, which DFT may not use (10 atoms): 15 s on 4 vCPUs (AMD EPYC).", "Our DFT code, r²SCAN single point, 9 runs (10 atoms): from 16 s (196 k-points, light settings) to 33 s (432 k-points) on 4 vCPUs (AMD EPYC), summing to 3.5 min.", "Our DFT code, r²SCAN single point, 3 runs (20 atoms, spin-polarised, light settings): from 20 s (100 k-points) to 30 s (128 k-points) on 16 vCPUs (AMD EPYC), summing to 72 s.", "Our DFT code, r²SCAN relaxation, 2 runs (10 atoms, 196 k-points, spin-polarised, 4 steps): 19 to 20 s each on 16 vCPUs (AMD EPYC).", "Our DFT code, r²SCAN single point with band energies (10 atoms, 256 k-points, bands at 121 k-points): 15 s on 16 vCPUs (AMD EPYC).", "Our DFT code, r²SCAN single point with density of states (10 atoms, 147 k-points, 1,176-point k-mesh for the density of states): 14 s on 16 vCPUs (AMD EPYC).", "Our DFT code, r²SCAN+SOC single point with density of states (10 atoms, 147 k-points, 1,176-point k-mesh for the density of states): 45 s on 16 vCPUs (AMD EPYC).", "Together these used 64 vCPU-minutes."]}}